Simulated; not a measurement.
{"material": "Two layers of PtSe₂, antiparallel, under a vertical pressure of 2 GPa", "series": ["Two layers of PtSe₂, antiparallel: the vertical pressure changes"], "method": "Plane-wave PAW DFT in VASP, with static nuclei and a dipole correction, for a free-standing stack. It's relaxed in r²SCAN+rVV10 at 400 eV and 12×12 k-points, and again in each of rev-vdW-DF2, optB86b-vdW and LDA, on that method's own lattice. The lattice is the lone layer's. HSE06-D3(BJ) gives single points on the r²SCAN+rVV10 structures, at 350 eV and 9×9 k-points. Levels are generalised Kohn–Sham ones, on the mesh and the lines of symmetry, or for HSE06 on its mesh and at the main method's edges and valleys. Spin–orbit coupling is left out unless it's named, and starts with spin were tried in r²SCAN+rVV10. Each layer's type of structure is assumed, and it may never have been made in that form. The whole upper layer is shifted along the cell's long diagonal, and at each shift only its mean place in the plane is held. Each stacking keeps its symmetry, which in the hollows is threefold. Barriers and stresses are read from a Fourier series through those energies and slopes. The pressure is a constant force on the outermost atoms, whose work the energies include. Real bilayers switch by moving their walls, so the barrier gives no coercive field. The FFT grids are set by hand, so that compared runs share them, and VASP warns wherever one is under its accurate size.", "definitions": "In the eclipsed stacking the facing anions lie over each other, and the hollow ones are a third and two thirds of the cell's long diagonal from it. A stacking's letters are its planes' sites from the bottom, with capitals for the anions and a space between layers. Two layers are parallel if the sites run the same way from the first plane of each to its second. The binding energy is against the layers alone on the same lattice, per area of one interface, and a spacing is between the facing planes of atoms. The potential's step is the electrostatic potential in the vacuum above less that below, and so is positive where the dipole points up. An electron's vacuum level is that much higher below than above. The polarisation is the dipole per area, which is ε₀ times the step. The moved electrons are those that cross the middle of a gap as the layers are put together.", "known_errors": ["Against measurements, r²SCAN+rVV10's mean absolute error, as a share of their mean, is 16% for the steps of BN's and four dichalcogenides' parallel stacks of 2 to 6 layers (chiefly Wang et al., arXiv:2108.07659, and Cao et al., arXiv:2407.20303; 14 values, mostly too low; 18% in changes between like cases, with 13 of 16 the right way; mark met); 2.8% for a BN bilayer's steps up to 1.7 GPa (arXiv:2609.30491; 5 values, mostly too high; 13% in changes between like cases, with 10 of 10 the right way; mark met); 6% for the splittings at K between the layers of WSe₂ (2 values; 36% in changes between like cases, with 1 of 1 the right way; mark met); 7% for bilayers' shear modes (10 values, mostly too low; 29% in changes between like cases, with 4 of 4 the right way; mark met); 6% for their breathing modes (7 values, mostly too low; 48% in changes between like cases, with 5 of 5 the right way; mark met); 51% for a shear wall's width in WS₂ (Weston et al., arXiv:1911.12664, who don't define it; 1 value, too high; mark missed); 0.3% for hexagonal layers' lattice constants, against their bulk crystals' (11 values, mostly too high; 2.2% in changes between like cases, with 53 of 53 the right way; mark met); 1.6% for the distances between layers' middles, against their bulk crystals' (13 values, mostly too high; 3.4% in changes between like cases, with 67 of 67 the right way; mark met). The marks are our own, and were set beforehand.", "Barriers and binding energies weren't checked against measurements. In an early sample of these bilayers, the bridge's energy differs from the RPA's by 6% (40 cases, and 30% at worst) in r²SCAN+rVV10, and by 77% (40 cases, mostly above, and 124% at worst) in HSE06-D3(BJ). Neither the RPA nor HSE06-D3(BJ) has its own spacings, on which that energy depends steeply.", "The LDA has no long-range dispersion. Its binding energies in an early sample of bilayers differ from r²SCAN+rVV10's by 34% (144 cases, mostly below, and 50% at worst).", "In an early sample, Quantum ESPRESSO differs from VASP by 7% (47 cases, mostly below, and at worst −9.9 against +1.9 mV) in the step, and 11% (56 cases, mostly below, and 18% at worst) in the bridge's energy. Each such percentage is the sum of the differences' sizes over the sum of the values'. A later case can differ by more than the sample's worst.", "A Janus layer's own step differs between the codes through Quantum ESPRESSO's potentials, which were made for PBE. In one MoSSe layer its step is 11% under VASP's with PseudoDojo's and 5% over with SG15's, while harder potentials move VASP's by under 2%.", "Band edges and gaps weren't checked against measurements. These methods' gaps, HSE06's included, are usually under a free layer's quasiparticle gap."], "layers_from_the_bottom": [{"layer": "PtSe₂", "structure": "octahedral (T)", "r²SCAN+rVV10": {"own_lattice_constant_A": 3.687, "strain_percent": 0.0, "size_of_its_own_step_V": 0.0}}], "symmetry": "The two hollow stackings are each other's mirror images, with the same energy and opposite dipoles. So only the first is listed, and the bridge and the eclipsed stacking have no vertical dipole.", "lattice_constant_A": {"r²SCAN+rVV10": 3.687, "rev-vdW-DF2": 3.713, "optB86b-vdW": 3.71, "LDA": 3.679}, "stackings": {"first hollow": {"sites": "AbC AcB", "spacing_A": {"r²SCAN+rVV10": 2.728, "rev-vdW-DF2": 2.597, "optB86b-vdW": 2.6, "LDA": 2.488}, "potential's_step_mV": {"r²SCAN+rVV10": 112.2, "rev-vdW-DF2": 107.3, "optB86b-vdW": 107.3, "LDA": 127.5, "HSE06-D3(BJ)": 121.0}, "upward_force_left_on_the_upper_layer_eV_per_A_per_cell": {"HSE06-D3(BJ)": -0.215}, "electrons_moved_up_1e12_per_cm2": {"r²SCAN+rVV10": [-4.52]}, "rise_of_the_mean_potential_at_the_atoms_between_the_layers_mV": {"r²SCAN+rVV10": 98.5, "rev-vdW-DF2": 91.5, "rev-vdW-DF2 with spin–orbit coupling": 95.9, "optB86b-vdW": 91.7, "LDA": 111.2, "HSE06": 109.1}, "shear_mode_of_rigid_layers_per_cm": {"r²SCAN+rVV10": 21.6, "rev-vdW-DF2": 23.0, "optB86b-vdW": 23.0, "LDA": 24.6}, "breathing_mode_of_rigid_layers_per_cm": {"r²SCAN+rVV10": 35.3, "rev-vdW-DF2": 38.1, "optB86b-vdW": 37.9, "LDA": 41.8}, "gap_eV": {"r²SCAN+rVV10": 0.677, "LDA": 0.306, "HSE06": 1.014}, "valence_and_conduction_edges_against_the_vacuum_above_eV": {"r²SCAN+rVV10": [-5.217, -4.541], "LDA": [-4.994, -4.688], "HSE06": [-5.349, -4.334]}, "their_places": {"r²SCAN+rVV10": ["0.21 of the way from Γ to K, with 53% and 47% on the layers from the bottom", "0.50 of the way from Γ to M, with 46% and 54% on the layers from the bottom"], "rev-vdW-DF2 with spin–orbit coupling": ["0.21 of the way from Γ to K, with 54% and 46% on the layers from the bottom", "0.50 of the way from Γ to M, with 43% and 57% on the layers from the bottom"], "HSE06": ["0.21 of the way from Γ to K, with 52% and 48% on the layers from the bottom", "0.50 of the way from Γ to M, with 45% and 55% on the layers from the bottom"]}}, "bridge": {"sites": "midway between the hollows", "energy_over_the_first_hollow_meV_per_cell": {"r²SCAN+rVV10": 44.47, "LDA": 56.39, "HSE06-D3(BJ)": 64.75}, "spacing_A": {"r²SCAN+rVV10": 2.849, "LDA": 2.61}, "upward_force_left_on_the_upper_layer_eV_per_A_per_cell": {"HSE06-D3(BJ)": -0.196}}, "eclipsed": {"sites": "AbC CbA", "energy_over_the_first_hollow_meV_per_cell": {"r²SCAN+rVV10": 231.2, "optB86b-vdW": 259.82, "LDA": 281.94, "HSE06-D3(BJ)": 342.48}, "spacing_A": {"r²SCAN+rVV10": 3.531, "rev-vdW-DF2": 3.45, "optB86b-vdW": 3.45, "LDA": 3.402}, "upward_force_left_on_the_upper_layer_eV_per_A_per_cell": {"HSE06-D3(BJ)": -0.141}}}, "sliding_between_the_hollows": {"change_in_the_step_from_the_first_to_the_second_mV": {"r²SCAN+rVV10": -224.4, "rev-vdW-DF2": -214.7, "optB86b-vdW": -214.7, "LDA": -255.1, "HSE06-D3(BJ)": -242.1}, "half_the_change_in_polarisation_pC_per_m": {"r²SCAN+rVV10": 0.993, "rev-vdW-DF2": 0.95, "optB86b-vdW": 0.95, "LDA": 1.129, "HSE06-D3(BJ)": 1.072}, "methods_agree_on_that_change's_sign": "yes", "barrier_from_the_lower_hollow_meV_per_cell": {"r²SCAN+rVV10": 44.47, "LDA": 56.39}, "barrier_from_the_lower_hollow_meV_per_A2": {"r²SCAN+rVV10": 3.777, "LDA": 4.812}, "largest_shear_stress_out_of_the_lower_hollow_MPa": {"r²SCAN+rVV10": 890.0, "optB86b-vdW": 988.0, "LDA": 1134.0}}, "lone_wall_between_opposite_domains": {"model": "These are worked out from each method's sliding curve and the layer's stiffness, by the continuum Frenkel–Kontorova model of two flat sheets that share the strain, and not from a cell with a wall in it. A shear wall runs along the slip, and a tensile one across it. The width is the slip over its steepest gradient.", "layer's_C11_and_C12_N_per_m": {"r²SCAN+rVV10": [81.9, 22.9], "rev-vdW-DF2": [71.7, 19.9], "optB86b-vdW": [72.1, 20.2], "LDA": [75.3, 20.8]}, "shear_wall's_energy_eV_per_nm": {"r²SCAN+rVV10": 1.179, "rev-vdW-DF2": 1.177, "optB86b-vdW": 1.174, "LDA": 1.272}, "shear_wall's_width_nm": {"r²SCAN+rVV10": 2.35, "rev-vdW-DF2": 2.09, "optB86b-vdW": 2.1, "LDA": 2.0}, "tensile_wall's_energy_eV_per_nm": {"r²SCAN+rVV10": 1.965, "rev-vdW-DF2": 1.958, "optB86b-vdW": 1.958, "LDA": 2.115}, "tensile_wall's_width_nm": {"r²SCAN+rVV10": 3.92, "rev-vdW-DF2": 3.48, "optB86b-vdW": 3.5, "LDA": 3.32}}, "r²SCAN+rVV10_along_the_long_diagonal": {"shift_from_the_eclipsed_stacking_A": [0.0, 1.064, 2.129, 2.661, 3.193], "energy_meV_per_cell": [231.2, 146.28, 0.0, 25.1, 44.47], "spacing_A": [3.531, 3.191, 2.728, 2.795, 2.849], "potential's_step_mV": [0.0, 20.3, 112.2, 74.5, 0.0]}, "r²SCAN+rVV10_structure_in_the_first_hollow": {"cell_A": [[3.1932, -1.8436, 0.0], [3.1932, 1.8436, 0.0], [0.0, 0.0, 23.0]], "fractional_positions": {"Se": "0.0000 0.0000 0.3262; 0.6667 0.6667 0.4406; 0.0000 0.0000 0.5592; 0.3333 0.3333 0.6738", "Pt": "0.3333 0.3333 0.3836; 0.6667 0.6667 0.6165"}}, "run_times": ["r²SCAN+rVV10 relaxation in VASP, 7 runs (3 to 6 atoms): 47 to 419 s each on 8 vCPUs (AMD EPYC, Intel Xeon).", "r²SCAN+rVV10 relaxation in VASP, 4 runs (6 atoms): 420 to 555 s each on 16 vCPUs (AMD EPYC).", "r²SCAN+rVV10 single point and bands in VASP (6 atoms): 91 s on 16 vCPUs (AMD EPYC).", "r²SCAN+rVV10 single points in VASP (6 atoms): 478 s on 8 vCPUs (AMD EPYC).", "rev-vdW-DF2 relaxation in VASP, 9 runs (3 to 6 atoms): 28 to 380 s each on 8 vCPUs (AMD EPYC, Intel Xeon).", "rev-vdW-DF2 single point and bands in VASP (6 atoms): 94 s on 8 vCPUs (AMD EPYC).", "rev-vdW-DF2 single point and bands with spin–orbit coupling in VASP (6 atoms): 347 s on 16 vCPUs (AMD EPYC).", "rev-vdW-DF2 single points in VASP (6 atoms): 221 s on 8 vCPUs (AMD EPYC).", "optB86b-vdW relaxation in VASP, 9 runs (3 to 6 atoms): 22 to 384 s each on 8 vCPUs (AMD EPYC, Intel Xeon).", "optB86b-vdW single point and bands in VASP (6 atoms): 142 s on 8 vCPUs (AMD EPYC).", "optB86b-vdW single points in VASP (6 atoms): 153 s on 8 vCPUs (AMD EPYC).", "LDA relaxation in VASP, 9 runs (3 to 6 atoms): 20 to 341 s each on 8 vCPUs (AMD EPYC, Intel Xeon).", "LDA single point and bands in VASP (6 atoms): 63 s on 8 vCPUs (Intel Xeon).", "LDA single points in VASP (6 atoms): 237 s on 8 vCPUs (Intel Xeon).", "HSE06-D3(BJ) single point in VASP, 3 runs (6 atoms): 492 to 810 s each on 32 vCPUs (AMD EPYC, Intel Xeon).", "r²SCAN+rVV10 single points with spin in VASP (6 atoms): 269 s on 8 vCPUs (Intel Xeon).", "r²SCAN+rVV10 single points of the layers, together and alone, in VASP (6 atoms): 135 s on 8 vCPUs (Intel Xeon)."]}